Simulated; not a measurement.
{"formula": "ZnV3O8", "space_group": "Cm", "property": "orbital make-up of the electronic states", "method": {"name": "r²SCAN+U (U = 1 eV on V), with Löwdin's projections of the states", "program": "our DFT code", "known_error": "In our tests on eleven compounds of Cr to Ni, VASP's U, which acts on other orbitals than our DFT code's, gave the d states 1 to 9 points more of the valence edge, in one made the lowest empty state another band's, and moved the d states' centre up by up to 0.4 eV and the anion's p down by up to 0.6 in the five where those were compared, while another choice of orbitals often changes a share by 10 to 60% of itself."}, "notes": ["Our DFT code projects the states on free atoms' orbitals, made orthogonal by Löwdin's method, and our own script averages over energy, so counts and shares are approximate.", "A shell's centre is the mean energy of the middle 80% of its filled states, over all its element's atoms, and its marks are the means around their 10% and 90% points. Its count includes its share of the bonds, so a formally empty shell has one too.", "What a shell has below the lowest energy that is counted, as in the 2s bands of N, O and F, is left out, so its count can be short.", "In our tests against measurement (in arXiv:1505.05245 and arXiv:2007.11150), r²SCAN put the d states of Zn and Cd 1.6 to 3.2 eV too high.", "Energies are from the valence-band top, and states are counted down to −12 eV, or −17 for Zn 3d. A shell may have gaps between its marks, so its centre is a mean and needn't be a level. Weight in a distant band can pull a mark far out, and the centre too.", "The U lowers the filled states of the shell that it acts on and raises the empty ones, so these figures depend on its size.", "The shares of the highest filled and the lowest empty state are means over any states that are degenerate with them. Those within 0.3 eV can differ, since a flatter band nearby can outweigh that state.", "The rest of the states lies in shells that aren't named, such as most elements' outer s, or in no orbital, as between the atoms. Most metals' empty p shells aren't projected on, so their neighbours' counts and shares take in part of that weight.", "The remaining notes are on the crystal's structure and ground state.", "r²SCAN+U can choose the wrong magnetic order, or give one to a crystal that really has none.", "A U can give moments to a compound with one d electron that really has none, as it does the metal SrVO₃, and VO₂, whose ions really pair."], "caution": "The crystal's structure or ground state is in some doubt; see the notes after the results.", "structure": {"cell": {"a": 12.074, "b": 3.658, "c": 6.478, "beta": 106.25}, "sites": [["Zn", "2a", 0, 0, 0], ["V", "2a", 0.101, 0, 0.5708], ["V", "2a", 0.2969, 0, 0.0177], ["V", "2a", 0.4005, 0, 0.5886], ["O", "2a", 0.0706, 0, 0.312], ["O", "2a", 0.1527, 0, 0.9408], ["O", "2a", 0.2511, 0, 0.6509], ["O", "2a", 0.339, 0, 0.3082], ["O", "2a", 0.4421, 0, 0.922], ["O", "2a", 0.566, 0, 0.6085], ["O", "2a", 0.8179, 0, 0.0102], ["O", "2a", 0.9429, 0, 0.6265]], "relaxed_in": "r²SCAN+U (U = 1 eV on V)", "starting_structure": "a calculated one from the Alexandria database"}, "values": {"filled_shells": {"Zn 3d": {"electrons_per_atom": 9.9, "centre_eV": -5.06, "lower_mark_eV": -6.4, "upper_mark_eV": -2.7}, "V 3d": {"electrons_per_atom": 2.9, "centre_eV": -4.5, "lower_mark_eV": -6.4, "upper_mark_eV": -1.2}, "O 2p": {"electrons_per_atom": 4.9, "centre_eV": -3.88, "lower_mark_eV": -6.3, "upper_mark_eV": -1.7}}, "shares_within_0.3_eV_of_the_valence_band_top_percent": {"V 3d": 76, "O 2p": 21, "the rest": 2}, "shares_within_0.3_eV_of_the_conduction_band_bottom_percent": {"V 3d": 86, "O 2p": 13, "the rest": 1}, "shares_of_the_highest_filled_state_percent": {"V 3d": 71, "O 2p": 26, "Zn 3d": 1, "the rest": 2}, "shares_of_the_lowest_empty_state_percent": {"V 3d": 86, "O 2p": 13, "the rest": 1}, "other_spins_edge_below_the_valence_band_top_eV": 0.62, "other_spins_edge_above_the_conduction_band_bottom_eV": 0.19, "top_and_bottom_have_opposite_spins": false}, "ground_state": {"method": "r²SCAN+U", "program": "our DFT code", "energy_above_hull_meV_per_atom": 62, "magnetic_order": "ferromagnetic", "kind_of_order_is_decided_in_this_method": false}, "notes_on_the_results": {"notes": ["The remaining notes are on the crystal's structure and ground state.", "The crystal lies 62 meV per atom above another structure of this formula, a measured one (COD 1525827) in space group Iba2.", "The magnetic order is undecided, since the lowest states are too close to rank with confidence.", "The electrons with a U may settle in several states, and this is the lowest that a search found in this cell."]}, "run_times": {"this_property": ["Our DFT code, r²SCAN+U single point with density of states (12 atoms, 405 k-points, 2,304-point k-mesh for the density of states, spin-polarised): 2.2 min on 16 vCPUs (AMD EPYC)."]}}